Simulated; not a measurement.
{"formula": "TaRuAs", "space_group": "F-43m", "property": "infrared spectrum", "method": {"name": "r²SCAN, from the harmonic vibrations at Γ and the Born charges", "program": "dft", "known_error": "In our tests of r²SCAN on 200 measured infrared and Raman lines of 41 crystals, half of the frequencies were within 1.6% and nine in ten within 7%, soft ones worst, but no intensity was compared with a measurement."}, "notes": ["By symmetry, the optical modes are 2T2, seen in both Raman and infrared spectra.", "Only a few kinds of bond are examined in naming a mode's motion, so it may also stretch others.", "The lines are at their harmonic, transverse frequencies. Stability away from Γ wasn't calculated. Intensities are areas, averaged over directions and for a mole of the formula as it's written. A relative one has the largest as 100. Only the main shares of the kinetic energy are given.", "The values leave out spin–orbit coupling."], "values": {"infrared_active_lines": 2, "strongest_line_cm-1": 244, "its_intensity_km_per_mol": 1780, "total_intensity_km_per_mol": 1925, "highest_polar_longitudinal_frequency_cm-1": 305, "lines": [{"frequency_cm-1": 179, "symmetry": "T2", "relative_intensity": 8, "raman_active": true, "kinetic_energy": "As 54%, Ta 41%"}, {"frequency_cm-1": 244, "symmetry": "T2", "relative_intensity": 100, "raman_active": true, "kinetic_energy": "Ru 67%, As 25%", "motion": "stretches Ru–As"}]}, "structure": {"cell": {"a": 5.934}, "sites": [["Ta", "4a", 0, 0, 0], ["Ru", "4c", 0.25, 0.25, 0.25], ["As", "4b", 0.5, 0.5, 0.5]], "relaxed_in": "r²SCAN", "starting_structure": "a calculated one from the Alexandria database"}, "ground_state": {"method": "r²SCAN", "program": "dft", "energy_above_hull_meV_per_atom": 0, "magnetic_order": "none"}, "notes_on_the_results": {"notes": ["The Born charges, as means over directions and each element's atoms, are 4.92 for Ta, −6.90 for Ru and 1.99 for As. A flat surface's strongest phonon polariton, at which the permittivity is −1, lies at 302 cm⁻¹.", "The remaining notes are on the crystal's structure and ground state.", "At its size, the gap in r²SCAN is typically 20 to 40% too narrow, by our tests, and can be under half the real one."]}, "run_times": {"this_property": ["r²SCAN DFPT Γ-point phonons, permittivity and Born charges with their ground state (3 atoms, 432 k-points, further k-points of its own for the field's response): 23 s on 4 vCPUs (AMD EPYC)."]}}